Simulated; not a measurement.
{"formula": "InSbSe", "space_group": "Pm", "property": "refractive index and optical absorption", "method": {"name": "r²SCAN+rVV10 by independent particles, moved to HSE06's gap, without excitons, local fields, phonons or spin–orbit coupling", "program": "dft", "known_error": "In our tests on 54 crystals with direct gaps over 1.2 eV, it missed the refractive index measured below the gap by 3% on average, while Abbe numbers were about a quarter too high, and absorption near the edge was often only half the measured."}, "notes": ["Local fields would lower the index and the absorption most for light polarised perpendicular to its layers. In our tests on four layered semiconductors, that index less the one within the layers was 0.2 to 0.6 too high, so a large birefringence may be half the real one, and a small one many times too small or of the wrong sign. If p, d or f levels of Sb form a band edge, spin–orbit coupling mixes them, which can brighten a weak or forbidden transition, though not one that parity forbids, and can shrink the spread between polarisations.", "The onsets share the error of HSE06's gap. In our tests on 150 semiconductors to which it gave 1 to 4 eV, HSE06 missed the measured gap by 0.3 eV on average, and was up to about 1 eV too narrow in ionic ones.", "The remaining notes are on the crystal's structure and ground state.", "Without spin–orbit coupling, a narrow gap in r²SCAN+rVV10 of a compound of Sb, Te, Hg or Tl can be too wide as well as too narrow."], "caution": "Some of these results are doubtful; see the notes after them.", "structure": {"cell": {"a": 6.799, "b": 4.073, "c": 7.56, "beta": 106.9}, "sites": [["In", "1a", 0, 0, 0], ["In", "1b", 0.4662, 0.5, 0.0224], ["Sb", "1a", 0.2001, 0, 0.3854], ["Sb", "1b", 0.4986, 0.5, 0.401], ["Se", "1a", 0.5966, 0, 0.8639], ["Se", "1b", 0.0806, 0.5, 0.8069]], "relaxed_in": "r²SCAN+rVV10", "starting_structure": "a calculated one from the Alexandria database"}, "values": {"refractive_index_at_long_wavelengths": 2.92, "electronic_permittivity": 8.52, "refractive_index_at_589_nm": 3.42, "refractive_index_at_589_nm_by_polarisation": {"along a": 3.17, "along b": 3.53, "perpendicular to the ab plane": 3.57}, "birefringence_at_long_wavelengths": 0.199, "birefringence_at_589_nm": 0.397, "abbe_number": null, "onset_of_direct_absorption_at_1_per_μm_eV": 1.79, "onset_above_band_gap_eV": 0.44, "onset_of_direct_absorption_at_10_per_μm_eV": 2.47, "direct_absorption_at_589_nm_per_μm": 2.1, "efficiency_of_an_ideal_solar_cell_0.5_μm_thick_by_direct_absorption_percent": 18.9}, "ground_state": {"method": "r²SCAN+rVV10", "program": "dft", "energy_above_hull_meV_per_atom": 28, "magnetic_order": "none"}, "notes_on_the_results": {"notes": ["Every transition is moved up by 0.30 eV, which makes the least direct gap 1.67 eV, as in HSE06. The band gap in HSE06 is 1.36 eV, and without phonons nothing is absorbed between the two.", "The transition across r²SCAN+rVV10's least direct gap, at Γ, is weak: its Kane energy 2|p|²/m is 0.25 eV, as a mean over polarisations. The first transition at that point whose mean Kane energy is 1 eV or more lies 0.70 eV higher.", "Some polarisation reaches 1 per μm at 1.73 eV, and at 2.31 eV all of them do, a spread of 0.58 eV.", "Up to 9 eV, the mean ε₂, smoothed, has a peak of 13 at 4.3 eV.", "Light of 589 nm lies above the direct gap, so the index there is the real part of a complex one, which we haven't tested and which can change fast with the wavelength. The mean index rises by 0.5383 from 656 to 486 nm, for an Abbe number of 4.5, which doesn't count, since the crystal absorbs at or near those wavelengths.", "Sunlight (AM1.5G) offers 34.4 mA/cm² above the band gap of 1.36 eV, of which a film 500 nm thick on a mirror, with no reflection at its front, absorbs 19.6. With only the radiative loss of a perfect absorber with that gap, a film's efficiency would be 18.9%. That counts only direct absorption. With so indirect a gap a real film also absorbs with a phonon's help, as silicon does, and could be far more efficient.", "Spin–orbit coupling, which is left out, narrows the least direct gap by 0.06 eV, and may move the onsets by as much."]}, "run_times": {"this_property": ["HSE06 single point with band energies (6 atoms, 80 k-points, bands at 4 k-points): 64 s on 16 vCPUs (AMD EPYC).", "r²SCAN+rVV10 single point with independent-particle optics, 2 runs (6 atoms, 80 k-points): 14 s (1 k-point for the optics, 11 empty bands) and 2.7 min (35 empty bands) on 4 vCPUs (AMD EPYC).", "Together these used 29 vCPU-minutes."]}}